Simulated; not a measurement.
{"formula": "HfGeO4", "space_group": "I4_1/a", "property": "relaxed structure and ground state", "method": {"name": "LAK", "program": "VASP 6.6.1", "in_general": "The crystal is relaxed with density functional theory in VASP, a plane-wave PAW code, using LAK, a meta-GGA functional, with spin. DFT starts from a learned potential's guess (PET-MAD or PET-OMat) where that lies near the starting structure, and from the starting structure too where the guess goes far. A few collinear magnetic orders are tried wherever a moment survives, and the relaxation keeps the starting symmetry unless such an order lowers it. All this is at 0 K, for perfectly ordered crystals, without zero-point energy, spin–orbit coupling, a Hubbard U or long-range dispersion forces. VASP gives the energies, forces and stresses, and our own optimiser moves the atoms and the cell, with the stress corrected for the finite cutoff."}, "structure": {"origin_choice": 2, "cell": {"a": 4.887, "c": 10.615}, "sites": [["Hf", "4a", 0, 0.25, 0.125], ["Ge", "4b", 0, 0.25, 0.625], ["O", "16f", 0.1727, 0.019, 0.2937]], "relaxed_in": "LAK", "starting_structure": "a measured one from the Crystallography Open Database", "before_relaxation": {"space_group": "I4_1/a", "origin_choice": 2, "cell": {"a": 4.862, "c": 10.497}, "sites": [["Hf", "4a", 0, 0.25, 0.125], ["Ge", "4b", 0, 0.25, 0.625], ["O", "16f", 0.1739, 0.0178, 0.2919]]}}, "values": {"volume_Å3_per_atom": 10.56, "density_g_per_cm3": 8.26, "formation_energy_eV_per_atom": -2.851, "band_gap_eV": 5.09, "least_direct_gap_eV": 5.23, "magnetic_order": "none"}, "measured": ["Measured at an unlisted temperature: a = 4.862 Å and c = 10.497 Å (Ennaciri et al., Journal of the Less Common Metals, 1986; COD 1001684). The relaxed volume is 2.2% larger. In the measured cell, the relaxed fractional coordinates put every atom within 0.03 Å of its measured place."], "notes_on_the_results": {"notes": ["Relaxed HfGeO₄: space group I4_1/a, 12 atoms in the primitive cell, 10.56 Å³ per atom, 8.26 g/cm³", "Neighbours: Hf has 8 O (4 at 2.14 and 4 at 2.28 Å) [HfO₈ triangular dodecahedron]. Ge has 4 O at 1.78 Å [GeO₄ tetrahedron, angles 104 to 122°]. O has 1 Ge at 1.78 Å and 2 Hf at 2.14 and 2.28 Å. The shortest Hf–Ge distance is 3.46 Å, Hf–Hf 3.61 Å and Ge–Ge 3.61 Å.", "Formation energy: −2.851 eV per atom, from hcp Hf (space group P6_3/mmc), Ge (space group Fd-3m) and O₂ molecules.", "Magnetism: no moments survive from a start with parallel spins.", "Band gap (LAK): 5.09 eV, indirect, from Γ to a point near k = (0.57, 0.16, 0.03). The least direct gap is 5.23 eV, at a point near k = (0.6, 0.13, 0.03). Here k is in the reciprocal axes of the conventional cell."]}, "run_times": {"this_calculation": ["VASP, LAK single point, 2 runs (12 atoms): 2.7 min (144 k-points) and 4.0 min (36 k-points, spin-polarised, light settings) on 4 vCPUs (Intel Xeon).", "The learned potential PET-OMat, finite-difference Hessian to precondition DFT's relaxation (12 atoms): 8 s on 4 vCPUs (AMD EPYC).", "VASP, LAK relaxation (12 atoms, 36 k-points, 3 steps): 3.4 min on 4 vCPUs (Intel Xeon).", "VASP, LAK single point with band energies (12 atoms, 75 k-points, bands at 130 k-points): 7.3 min on 4 vCPUs (Intel Xeon).", "Together these used 70 vCPU-minutes."]}}